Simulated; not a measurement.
{"formula": "CaPt2Sn", "space_group": "P6_3/mmc", "property": "orbital make-up of the electronic states", "method": {"name": "r²SCAN, with Löwdin's projections of the states", "program": "our DFT code", "known_error": "In our tests on 61 crystals, our DFT code and VASP agreed within 0.05 eV on a centre and 1 point on a share nine times in ten, but another choice of orbitals often changes a share by 10 to 60% of itself, and typically moves a centre by 0.1 eV, or by 0.3 for an early metal's d and 0.7 for a metal's p."}, "notes": ["Our DFT code projects the states on free atoms' orbitals, made orthogonal by Löwdin's method, and our own script averages over energy, so counts and shares are approximate.", "A shell's centre is the mean energy of the middle 80% of its filled states, over all its element's atoms, and its marks are the means around their 10% and 90% points. Its count includes its share of the bonds, so a formally empty shell has one too.", "Energies are from the Fermi level, and states are counted down to −12 eV, or −17 for Sn 5s and Sn 5p. A shell may have gaps between its marks, so its centre is a mean and needn't be a level. Weight in a distant band can pull a mark far out, and the centre too.", "Densities of states are of both spins, and are converged to about 5%, except beside narrow peaks and in dips. Those at the Fermi level are averaged over about 0.1 eV, so beside a steep edge they take in its tail.", "The rest of the states lies in shells that aren't named, such as most elements' outer s, or in no orbital, as between the atoms. Most metals' empty p shells aren't projected on, so their neighbours' counts and shares take in part of that weight.", "The empty d shell of Ca is projected on for the shares, and not for the counts.", "The d shell of Ca is wide enough to take in part of the neighbours' states, so its weight at the Fermi level can be too high.", "These states are calculated without spin–orbit coupling, which would split Pt 5d and Sn 5p."], "structure": {"cell": {"a": 4.53, "c": 9.154}, "sites": [["Ca", "2c", "1/3", "2/3", 0.25], ["Pt", "4f", "1/3", "2/3", 0.5845], ["Sn", "2a", 0, 0, 0]], "relaxed_in": "r²SCAN", "starting_structure": "a calculated one from the Alexandria database"}, "values": {"filled_shells": {"Pt 5d": {"electrons_per_atom": 9.2, "centre_eV": -3.1, "lower_mark_eV": -4.8, "upper_mark_eV": -1.6}, "Sn 5s": {"electrons_per_atom": 1.5, "centre_eV": -7.91, "lower_mark_eV": -9.6, "upper_mark_eV": -1.6}, "Sn 5p": {"electrons_per_atom": 2.8, "centre_eV": -3.72, "lower_mark_eV": -6.0, "upper_mark_eV": -0.5}}, "states_at_the_fermi_level_per_eV_per_atom": 0.53, "mean_states_per_eV_per_atom_in_ranges_from_the_fermi_level": {"−1.5 to 0 eV": 0.5, "−0.3 to 0 eV": 0.45, "0 to 0.3 eV": 0.53, "0 to 1.5 eV": 0.38}, "shares_at_the_fermi_level_percent": {"Sn 5p": 35, "Pt 5d": 29, "Ca 3d": 15, "Sn 5s": 2, "the rest": 18}, "states_at_the_fermi_level_per_eV_per_atom_of_its_element": {"Ca 3d": 0.32, "Pt 5d": 0.3, "Sn 5s": 0.053, "Sn 5p": 0.74}}, "ground_state": {"method": "r²SCAN", "program": "our DFT code", "energy_above_hull_meV_per_atom": 89, "magnetic_order": "none"}, "notes_on_the_results": {"notes": ["Within 1.5 eV of the Fermi level the density of states, per eV and atom and averaged over about 0.1 eV, is highest (0.73) at −1.30 eV. Within 1.5 eV of the Fermi level it is lowest (0.20) at +1.05 eV."]}, "run_times": {"this_property": ["Our DFT code, r²SCAN single point with density of states, 2 runs (8 atoms, 324 k-points, 2,023-point k-mesh for the density of states): 60 to 61 s each on 4 vCPUs (Intel Xeon).", "Of these, the runs added for the analysis of the shells (methods run: r²SCAN) used 4.0 vCPU-minutes.", "Of these, the runs added for the analysis of the Fermi level (methods run: r²SCAN) used 4.1 vCPU-minutes.", "A calculation may also rest on runs that weren't added for it."]}}